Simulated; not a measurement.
{"formula": "In2Se3", "space_group": "Cc", "property": "surface energy and band edges", "of": {"face": "(0 0 1)", "terminations": ["Se, with 2 Se at 0.28 Å beneath it as cut", "2 In, with 2 Se at 0.72 Å beneath it as cut"]}, "method": {"name": "r²SCAN+rVV10 on a slab", "program": "dft"}, "notes": ["The cut breaks 4.6 In–Se (2.63 to 2.64 Å) bonds per nm², for the two new faces together.", "The slab's two sides differ, so its energy and stress are their means, and any pair of numbers is in the order of the terminations.", "The slab is bare and stoichiometric. A learned potential (PET-OMat) chose its cut."], "caution": "Some of these results are doubtful; see the notes after them.", "structure": {"cell": {"a": 7.093, "b": 12.275, "c": 7.077, "beta": 109.23}, "sites": [["In", "4a", 0, 0.0847, 0], ["In", "4a", 0.0281, 0.2558, 0.5036], ["Se", "4a", 0.1249, 0.4243, 0.3517], ["Se", "4a", 0.138, 0.2669, 0.8956], ["Se", "4a", 0.1781, 0.0801, 0.3912]], "relaxed_in": "r²SCAN+rVV10", "starting_structure": "a calculated one from the Alexandria database", "slab": {"atoms": 30, "thickness_A": 20.0, "surface_cell": {"a": 7.09, "b": 7.09, "gamma": 60.0}}}, "values": {"mean_surface_energy_J_per_m2": null, "ionisation_energy_eV": null, "electron_affinity_eV": null}, "ground_state": {"method": "r²SCAN+rVV10", "program": "dft", "energy_above_hull_meV_per_atom": 9, "magnetic_order": "none"}, "notes_on_the_results": {"notes": ["As cut, the slab has an electric field inside, from a polar cut or from charge that passes between its sides, and it wasn't relaxed. Another termination of this face needn't have one. Such a field tilts a slab's levels, and makes its energy depend on its thickness. So its figures are unreliable, and none is given as a value.", "The remaining notes are on the crystal's structure and ground state.", "The crystal lies 9 meV per atom above another structure of this formula, one built by analogy with a form of In₂S₃, in space group I4_1/amd.", "At its size, the gap in r²SCAN+rVV10 is typically 20 to 40% too narrow, by our tests, and can be under half the real one."], "on_the_method": {"known_error": "None applies, since it gives no value."}}, "run_times": {"this_property": ["The learned potential PET-OMat, first guess at the structure, which DFT may not use (10 atoms): 8 s on 4 vCPUs (Intel Xeon).", "The learned potential PET-OMat, screening and relaxations of candidate slabs, 4 runs (at most 128 atoms): from 50 s (1 face) to 5.5 min (14 faces) on 16 vCPUs, summing to 8.8 min.", "r²SCAN+rVV10 relaxation in a fixed cell, 8 runs (cell with vacuum): from 24 s (30 atoms, 9 k-points, 5 steps) to 2.7 min (40 atoms, 36 k-points, 6 steps) on 16 vCPUs (AMD EPYC), summing to 8.0 min.", "r²SCAN+rVV10 single point, 26 runs: from 8 s (20 atoms, 24 k-points) to 4.6 min (60 atoms, 40 k-points, cell with vacuum) on 16 vCPUs, summing to 34 min.", "r²SCAN+rVV10 single point, 6 runs: from 13 s (10 atoms, 36 k-points) to 28 s (30 atoms, 4 k-points, cell with vacuum) on 4 vCPUs (AMD EPYC), summing to 1.9 min.", "r²SCAN+rVV10 single point with band energies, 2 runs (40 atoms, 9 k-points, bands at 20 k-points, cell with vacuum): 55 s each on 16 vCPUs (AMD EPYC).", "r²SCAN+rVV10 single point with band energies, 2 runs (10 atoms, bands at 1 k-point): 9 s (3×3×3 k-mesh) and 14 s (4×4×4 k-mesh) on 4 vCPUs (AMD EPYC).", "HSE06 single point (10 atoms, 4×4×4 k-mesh): 27 s on 16 vCPUs (AMD EPYC).", "HSE06 single point, 3 runs (30 atoms, cell with vacuum): from 47 s (4 k-points) to 2.6 min (9 k-points) on 16 vCPUs (AMD EPYC), summing to 4.2 min.", "Together these used 15 vCPU-hours.", "These runs were for 8 cuts of its faces together."]}}